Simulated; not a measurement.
{"formula": "GaTeCl", "space_group": "Pnnm", "property": "point defect", "of": {"defect": "Cr on Ga's site"}, "method": {"name": "DD-RSH-CAM supercell at one k-point, with the atoms held where r²SCAN+rVV10 left them after a search in PBEsol, and corrected for its size", "program": "Our DFT code for the hybrid's energies, with VASP 6.6.1 for the search and the defect's orbitals, our DFT code for the band gap and the permittivities, and pydefect 0.10.1 for the correction", "known_error": "Only four levels of V to Ni in semiconductors were checked, which were 0.5 eV from measured ones on average and up to 1.2. Those checks against measurement, and any on this hybrid's levels in the notes, took its energies from VASP, and weren't repeated with our DFT code's, which are used here."}, "notes": ["Charges from +3 to −3 were calculated, in a supercell of 48 atoms whose images lie 10.0 Å apart. There, at one mean-value k-point, away from Γ, VASP relaxed 40 defect structures with PBEsol, and then, with r²SCAN+rVV10, the best at each charge that the defect held. A relaxation stops, often at its first step in the second functional, once it is predicted to gain under 4 meV more in the first or 8 meV in the second, and that gain is counted. One that runs out of steps may have up to 50 meV left. The size correction (after Kumagai and Oba) uses a static permittivity of 5.5 to 11.6 by axis.", "Only the nearest neighbours are listed, so longer bonds may be left out.", "The remaining notes are on the crystal's structure and ground state.", "The gap in r²SCAN+rVV10 is typically 20 to 30% too narrow, by our tests.", "With spin–orbit coupling a gap in r²SCAN+rVV10 is usually too narrow, so it needn't be nearer the real one than the gap without."], "caution": "Some of these results are doubtful; see the notes after them.", "values": {"host_band_gap_eV": 3.6, "stable_charges": [0, -1, -3], "transition_levels": [{"charges": "0/-1", "above_valence_band_eV": 1.29, "below_conduction_band_eV": 2.31}, {"charges": "-1/-3", "above_valence_band_eV": null, "below_conduction_band_eV": null}]}, "structure": {"cell": {"a": 5.847, "b": 14.401, "c": 4.086}, "sites": [["Ga", "4g", 0.0168, 0.1875, 0], ["Te", "4g", 0.2417, 0.3455, 0], ["Cl", "4g", 0.2622, 0.0727, 0]], "relaxed_in": "r²SCAN+rVV10", "starting_structure": "a measured one from the Crystallography Open Database"}, "ground_state": {"method": "r²SCAN+rVV10", "program": "our DFT code", "energy_above_hull_meV_per_atom": 0, "magnetic_order": "none"}, "notes_on_the_results": {"notes": ["VASP then ran DD-RSH-CAM on six of the defect's structures and on the perfect cell, with the atoms held. Those are the states that were stable in r²SCAN or might become so, with any other spin that lay lowest in PBEsol but that neither of the two could hold, and the hybrid hasn't tested any other charge. The valence-band top is the perfect cell's highest level, moved by r²SCAN's step from its k-point to the true top, and the gap of 3.6 eV is DD-RSH-CAM's by our DFT code. These values leave out spin–orbit coupling, which narrows the ground state's gap by 0.16 eV. DD-RSH-CAM's share of exact exchange falls from 100% at short range to 18% at long range, which is the inverse of the crystal's electronic permittivity, and is half way between at 0.4 Å. Our DFT code then ran each of VASP's DD-RSH-CAM supercells again, with its own PAW files, starting from VASP's spins, and sought no other spin. The hybrid's energies and forces, the potentials for its size corrections and the perfect cell's levels are all our DFT code's. VASP's runs give only the shapes and heights of the defect's orbitals, which decide whether a state counts, and the atoms' shares of the spin.", "As the Fermi level rises through the gap, the defect's charge goes from 0 to −1, then −3. (0/−1) lies 1.29 eV above the valence-band top and 2.31 eV below the conduction-band bottom. No positive state was found to be stable in the gap (though the crossing (+1/0) lies only 0.06 eV inside the valence band).", "At a charge of 0, with three unpaired electrons and 84% of the atoms' spin on one Cr, it has 2 Cl at 2.17 to 2.57 Å and 3 Te at 2.71 to 2.78 Å, where Ga had 1 Cl at 2.19 Å and 3 Te at 2.64 Å, and lies 0.9 Å off the site, and one Te atom has moved 0.7 Å towards the defect's site. At a charge of −1, with four unpaired electrons and 96% of the atoms' spin on one Cr, it has 1 Cl at 2.23 Å and 3 Te at 2.70 to 2.76 Å, where Ga had 1 Cl at 2.19 Å and 3 Te at 2.64 Å. At a charge of −3, with four unpaired electrons and 79% of the atoms' spin on one Cr, it has 1 Cl at 2.32 Å and 3 Te at 2.72 Å, where Ga had 1 Cl at 2.19 Å and 3 Te at 2.64 Å.", "In DD-RSH-CAM some of the charge is in a band at a charge of +3, so that state is left out.", "At a charge of +1, DD-RSH-CAM leaves a force of 0.8 eV/Å, net of any in the perfect cell, on an atom of a localised state that misses being stable by 0.06 eV, so that state might gain up to some tenths of an eV by relaxing.", "Where Cr has a partly filled d or f shell, its levels are less sure, since its structures and spins come from semilocal functionals, and a hybrid too can misplace such a shell. That near the conduction-band bottom, and at so high a charge, (−1/−3) may not lie in the gap at all, given the error of the correction for the cell's size.", "These further numbers aren't settled. A state at a charge of +3 isn't counted, since some of the charge is in a band. If it is counted, then by DD-RSH-CAM's own states, at +3, +1, 0, −1, −2 and −3, (+3/0) lies 0.01 eV above the valence-band top. The energy of so spread a hole depends on the cell. At its one k-point, the perfect crystal's highest filled level lies 0.30 eV below the valence-band top, and the hole gains up to 0.29 eV by exchange with itself.", "At one or more charges, the potentials at the distant atoms, on which the correction for the supercell's size is aligned, disagree among themselves. So that correction is unusually uncertain there, and the values that it's likeliest to spoil aren't given.", "The remaining notes are on the crystal's structure and ground state.", "Learned potentials relaxed some other structures of this formula and put them higher, and DFT didn't calculate them, so one may still be lower."]}, "run_times": {"this_property": ["Our DFT code, r²SCAN DFPT permittivity and Born charges with their ground state (12 atoms, 48 k-points, 210-point k-mesh for the density and further k-points of its own for the field's response): 1.7 min on 16 vCPUs (AMD EPYC).", "Our DFT code, RPA@r²SCAN dielectric matrix at one q-point with its ground state (12 atoms, 4 k-points, 1,435 empty bands, 150 eV screening cutoff): 42 s on 16 vCPUs (AMD EPYC).", "Our DFT code, DD-RSH-CAM single point (12 atoms, 24 k-points): 57 s on 16 vCPUs (AMD EPYC).", "Our DFT code, DD-RSH-CAM's screened stand-in single point with band energies (12 atoms, 24 k-points, bands at 2 k-points): 95 s on 16 vCPUs (AMD EPYC).", "Our DFT code, r²SCAN single point, 2 runs (12 atoms): 10 s (24 k-points) and 18 s (112 k-points) on 4 vCPUs (AMD EPYC).", "Our DFT code, r²SCAN single point with band energies (12 atoms, 24 k-points, bands at 58 k-points): 9 s on 16 vCPUs (AMD EPYC).", "Our DFT code, r²SCAN single point with band energies, 2 runs (12 atoms, 24 k-points): 8 s (bands at 7 k-points) and 17 s (bands at 27 k-points) on 4 vCPUs (AMD EPYC).", "Our DFT code, HSE06 single point with band energies (12 atoms, 24 k-points, bands at 2 k-points): 72 s on 16 vCPUs (AMD EPYC).", "Our DFT code, r²SCAN single point with band energies (12 atoms, 64 k-points, bands at 4 k-points): 17 s on 4 vCPUs (Intel Xeon).", "Our DFT code, r²SCAN DFPT Γ-point phonons, permittivity and Born charges with their ground state (12 atoms, 48 k-points, 210-point k-mesh for the density and further k-points of its own for the field's response): 1.7 min on 16 vCPUs (AMD EPYC).", "pydefect, finite-size charge corrections, 52 runs: 1 to 4 s each on 4 vCPUs, summing to 2.1 min.", "Our DFT code, DD-RSH-CAM single point of a supercell, 7 runs (48 atoms, 1 k-point): from 8.1 min to 27 min (both of those: spin-polarised) on 4 vCPUs (Intel Xeon), summing to 1.7 h.", "Its runs, timed or not, include those on the perfect crystal, and the semilocal search for the defect's structures."]}}